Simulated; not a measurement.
{"formula": "TaVMo2", "space_group": "Pmma", "property": "orbital make-up of the electronic states", "method": {"name": "r²SCAN, with Löwdin's projections of the states", "program": "our DFT code", "known_error": "In our tests on 61 crystals, our DFT code and VASP agreed within 0.05 eV on a centre and 1 point on a share nine times in ten, but another choice of orbitals often changes a share by 10 to 60% of itself, and typically moves a centre by 0.1 eV, or by 0.3 for an early metal's d and 0.7 for a metal's p."}, "notes": ["Our DFT code projects the states on free atoms' orbitals, made orthogonal by Löwdin's method, and our own script averages over energy, so counts and shares are approximate.", "A shell's centre is the mean energy of the middle 80% of its filled states, over all its element's atoms, and its marks are the means around their 10% and 90% points. Its count includes its share of the bonds, so a formally empty shell has one too.", "Energies are from the Fermi level, and states are counted down to −17 eV. A shell may have gaps between its marks, so its centre is a mean and needn't be a level. Weight in a distant band can pull a mark far out, and the centre too.", "Densities of states are of both spins, and are converged to about 5%, except beside narrow peaks and in dips. Those at the Fermi level are averaged over about 0.1 eV, so beside a steep edge they take in its tail.", "The rest of the states lies in shells that aren't named, such as most elements' outer s, or in no orbital, as between the atoms. Most metals' empty p shells aren't projected on, so their neighbours' counts and shares take in part of that weight.", "These states are calculated without spin–orbit coupling, which would split Ta 5d."], "values": {"filled_shells": {"Ta 5d": {"electrons_per_atom": 3.9, "centre_eV": -2.19, "lower_mark_eV": -4.0, "upper_mark_eV": -0.5}, "V 3d": {"electrons_per_atom": 3.8, "centre_eV": -1.52, "lower_mark_eV": -3.4, "upper_mark_eV": -0.4}, "Mo 4d": {"electrons_per_atom": 5.3, "centre_eV": -2.08, "lower_mark_eV": -3.9, "upper_mark_eV": -0.5}}, "states_at_the_fermi_level_per_eV_per_atom": 0.66, "mean_states_per_eV_per_atom_in_ranges_from_the_fermi_level": {"−1.5 to 0 eV": 1.33, "−0.3 to 0 eV": 0.92, "0 to 0.3 eV": 0.55, "0 to 1.5 eV": 0.51}, "shares_at_the_fermi_level_percent": {"Mo 4d": 43, "V 3d": 25, "Ta 5d": 14, "the rest": 18}, "states_at_the_fermi_level_per_eV_per_atom_of_its_element": {"Ta 5d": 0.37, "V 3d": 0.67, "Mo 4d": 0.57}}, "structure": {"cell": {"a": 4.48, "b": 3.151, "c": 8.793}, "sites": [["Ta", "2e", 0.25, 0, 0.1295], ["V", "2e", 0.25, 0, 0.6204], ["Mo", "2f", 0.25, 0.5, 0.3856], ["Mo", "2f", 0.25, 0.5, 0.8659]], "relaxed_in": "r²SCAN", "starting_structure": "a calculated one from the Alexandria database"}, "ground_state": {"method": "r²SCAN", "program": "our DFT code", "energy_above_hull_meV_per_atom": 38, "magnetic_order": "none"}, "notes_on_the_results": {"notes": ["Within 1.5 eV of the Fermi level the density of states, per eV and atom and averaged over about 0.1 eV, is highest (1.76) at −0.65 eV. It stays above half of that from −2.43 to −0.12 eV, which reaches beyond those 1.5 eV. Within 1.5 eV of the Fermi level it is lowest (0.41) at +1.15 eV."]}, "run_times": {"this_property": ["Our DFT code, r²SCAN single point with density of states (8 atoms, 352 k-points, 2,520-point k-mesh for the density of states): 24 s on 16 vCPUs (AMD EPYC)."]}}